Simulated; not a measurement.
{"formula": "EuThTe6", "space_group": "Amm2", "property": "relaxed structure and formation energy", "method": {"name": "r²SCAN+rVV10", "program": "our DFT code", "known_error": "On layered crystals in our tests, it missed measured formation enthalpies by 0.08 eV per atom and volumes by 1.9% on average. Its competing phases and elements may have used any of our builds. Put on one zero, their energies agreed within 0.13 meV per atom in nine of ten, but about one magnetic run in fifty ended in another state."}, "notes": ["A learned potential took the relaxation's first steps, and DFT finished it. No distortion of lower symmetry was looked for, except any that an order of spins or orbitals brings, so the crystal may be unstable against one.", "The values with spin–orbit coupling rest on a further run, with no atom moved and the spins started along c. All the others leave it out. In our tests on ThN and ThTe, the coupling raised the formation energy by 0.01 eV per atom in our DFT code, but by 0.06 and 0.03 in VASP.", "The hull is built from a list of measured and predicted phases of these elements, in the same method. Most of those were relaxed by a learned potential and then loosely by DFT, which in a few left the potential's cell as it was.", "In our tests the cohesive energies of Th to Cm missed by up to 1 eV per atom.", "The states at the Fermi level are averaged over about 0.1 eV.", "A label such as Te1 counts that element's sites, in the structure's order.", "Our list of phases has no other structure of this formula, so none was compared.", "r²SCAN puts Eu's filled 4f levels too high, which narrows the gap of a compound of divalent Eu or closes it, and its volume can be 5% too small.", "Thorium has no stable isotope, so this crystal is radioactive."], "caution": "Some of these results are doubtful; see the notes after them.", "values": {"formation_energy_eV_per_atom": -1.086, "energy_above_hull_meV_per_atom": 0, "cohesive_energy_eV_per_atom": 4.06, "band_gap_eV": 0.0, "states_at_fermi_level_per_eV_per_atom": 0.56, "unenhanced_sommerfeld_coefficient_mJ_per_K2_per_mol_of_atoms": 1.32, "density_g_per_cm3": 7.57, "volume_Å3_per_atom": 31.5, "magnetic_order": "ferromagnetic", "kind_of_order_is_decided_in_this_method": false, "net_moment_μB_per_formula_unit": 6.56, "formation_energy_with_spin_orbit_eV_per_atom": -1.086, "band_gap_with_spin_orbit_eV": 0.0, "states_at_fermi_level_with_spin_orbit_per_eV_per_atom": 0.61, "dimensions_of_bonding": 2, "is_polar": true, "nearest_neighbours_Å": {"Te–Te": 3.12, "Th–Te": 3.21, "Eu–Te": 3.28}, "neighbours": {"Eu": "9 Te at 3.28 to 3.40 Å", "Th": "9 Te (1 at 3.21, 4 at 3.24 and 4 at 3.31 Å)", "Te1 and Te6": "4 Te at 3.12 Å and 2 Th at 3.31 Å", "Te2 and Te4": "4 Te at 3.12 Å and 2 Eu at 3.39 to 3.40 Å", "Te3": "4 Th at 3.24 Å and 1 Eu at 3.33 Å", "Te5": "1 Th at 3.21 Å and 4 Eu at 3.28 Å"}, "lowest_mixture_of_other_formulas": [{"formula": "ThTe3", "space_group": "P2_1/m", "share_of_atoms": 0.5, "formation_energy_eV_per_atom": -1.141, "structure_is_from": "the Materials Project"}, {"formula": "EuTe2", "space_group": "P4/nmm", "share_of_atoms": 0.375, "formation_energy_eV_per_atom": -1.341, "structure_is_by_analogy": true}, {"formula": "Te", "share_of_atoms": 0.125}], "energy_above_that_mixture_meV_per_atom": -12}, "structure": {"cell": {"a": 4.406, "b": 4.408, "c": 25.955}, "sites": [["Eu", "2a", 0, 0, 0], ["Th", "2b", 0.5, 0, 0.3369], ["Te", "2a", 0, 0, 0.2417], ["Te", "2a", 0, 0, 0.5992], ["Te", "2a", 0, 0, 0.8718], ["Te", "2b", 0.5, 0, 0.0998], ["Te", "2b", 0.5, 0, 0.4608], ["Te", "2b", 0.5, 0, 0.7417]], "relaxed_in": "r²SCAN+rVV10", "before_relaxation": {"source": "a guess, made by putting other elements into another crystal's structure, and relaxing or resizing it with learned potentials", "space_group": "Amm2", "cell": {"a": 4.44, "b": 4.437, "c": 26.567}, "sites": [["Eu", "2a", 0, 0, 0], ["Th", "2b", 0.5, 0, 0.3403], ["Te", "2a", 0, 0, 0.2473], ["Te", "2a", 0, 0, 0.5975], ["Te", "2a", 0, 0, 0.874], ["Te", "2b", 0.5, 0, 0.0976], ["Te", "2b", 0.5, 0, 0.4617], ["Te", "2b", 0.5, 0, 0.7472]]}}, "notes_on_the_results": {"notes": ["Through its 9 Te, Eu shares faces with 4 Eu, edges with 4 Th, and corners with 4 Eu. Through its 9 Te, Th shares faces with 4 Th, edges with 4 Eu, and corners with 4 Th.", "The strongest bonds, judged by their lengths, form layers, and the shortest contact between those is Te–Te at 4.29 Å.", "The formation energy is relative to distorted bcc Eu (antiferromagnetic in r²SCAN+rVV10), fcc Th and trigonal Te.", "The magnetic order is undecided, since the lowest states are too close to rank with confidence.", "r²SCAN+rVV10 can choose the wrong magnetic order in a metal."]}, "run_times": {"relaxation_and_ground_state": ["The learned potential PET-OMat, first guess at the structure, which DFT may not use (8 atoms): 11 s on 4 vCPUs (Intel Xeon).", "Our DFT code, r²SCAN+rVV10 single point, 3 runs (8 atoms, spin-polarised): from 40 s (60 k-points) to 54 s (160 k-points, light settings) on 4 vCPUs (Intel Xeon), summing to 2.4 min.", "Our DFT code, r²SCAN+rVV10 single point, 8 runs (spin-polarised, light settings): from 7 s (8 atoms, 288 k-points) to 5.6 min (32 atoms, 72 k-points) on 16 vCPUs, summing to 8.8 min.", "Our DFT code, r²SCAN+rVV10 relaxation, 4 runs (spin-polarised): from 61 s (8 atoms, 243 k-points, 8 steps) to 3.2 min (16 atoms, 240 k-points, 5 steps) on 16 vCPUs (Intel Xeon), summing to 7.4 min.", "Our DFT code, r²SCAN+rVV10 single point with band energies (8 atoms, 480 k-points, bands at 182 k-points, spin-polarised): 76 s on 16 vCPUs (Intel Xeon).", "Our DFT code, r²SCAN+rVV10 single point with density of states (8 atoms, 100 k-points, 800-point k-mesh for the density of states, spin-polarised): 55 s on 16 vCPUs (Intel Xeon).", "Our DFT code, r²SCAN+rVV10+SOC single point with density of states (8 atoms, 100 k-points, 800-point k-mesh for the density of states): 1.8 min on 16 vCPUs (Intel Xeon).", "Together these used 5.6 vCPU-hours."]}}